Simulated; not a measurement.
{"material": "amorphous Si₆₆Ca₂₁Y₁₃ oxynitride with 29% N", "nominal_atomic_percent": {"Ca": 8.38, "N": 17.43, "O": 42.67, "Si": 26.33, "Y": 5.19}, "how_its_cells_were_made": "The learned potential PET-MAD-S 1.6 cooled 6 melts of about 98 atoms (starting temperature 3600 to 4400 K) at 79 to 96 K/ps, with its pressure corrected to DFT's, to 45% of their starting temperature, and then to 300 K in a few ps. VASP, in r²SCAN+rVV10 without spin, then relaxed each glass's atoms and volume at 0 K. Springs kept the hot anions from pairing. So fast a quench leaves more disorder than a real glass has, and the composition may really crystallise or unmix.", "cell": "Number 5 of 6. One cell's values scatter about the glass's.", "atoms_in_the_cell": {"Ca": 8, "N": 17, "O": 42, "Si": 26, "Y": 5}, "structure": {"method": "A learned potential's quench, last relaxed in r²SCAN+rVV10 by our DFT code.", "cubic_cell_side_angstrom": 10.809, "positions_angstrom": {"Ca": [[2.07, 0.89, 5.01], [6.79, 7.8, 1.62], [9.26, 5.98, 7.75], [3.24, 6.85, 0.46], [6.8, 1.24, 7.22], [10.33, 7.17, 0.33], [6.88, 2.45, 3.25], [3.39, 5.77, 4.31]], "N": [[4.63, 3.64, 3.61], [6.39, 2.86, 5.62], [8.99, 3.7, 6.77], [5.59, 7.37, 5.95], [5.37, 7.64, 10.35], [5.38, 0.59, 2.57], [7.18, 5.47, 6.16], [3.01, 4.57, 9.22], [6.84, 5.19, 10.62], [3.67, 10.06, 3.66], [8.5, 7.83, 5.72], [10.79, 10.8, 4.36], [8.88, 0.38, 10.19], [2.81, 8.03, 5.12], [9.03, 5.3, 1.71], [1.71, 8.44, 10.44], [10.34, 2.14, 8.7]], "O": [[8.5, 1.39, 4.6], [10.37, 10.29, 1.65], [6.01, 9.61, 8.42], [8.15, 4.09, 4.08], [7.61, 7.22, 8.79], [5.51, 5.67, 8.37], [7.84, 0.25, 1.83], [7.32, 6.52, 3.62], [2.15, 2.05, 8.19], [3.26, 0.18, 6.82], [9.83, 8.5, 3.56], [9.89, 5.98, 4.12], [0.26, 7.4, 5.9], [3.61, 2.48, 5.95], [10.51, 2.49, 3.27], [6.51, 9.08, 3.45], [2.38, 5.99, 6.74], [9.5, 5.49, 9.94], [0.14, 2.08, 5.88], [5.95, 10.12, 0.24], [3.58, 7.41, 2.62], [7.5, 2.47, 8.99], [3.6, 3.65, 0.94], [1.49, 5.26, 0.62], [8.37, 10.52, 6.99], [1.03, 6.37, 8.83], [5.82, 10.53, 5.38], [2.05, 4.22, 3.03], [3.77, 9.83, 9.51], [4.82, 1.92, 8.29], [2.85, 1.73, 2.71], [4.55, 4.81, 6.07], [8.58, 8.77, 0.53], [6.19, 2.06, 0.63], [1.37, 0.26, 9.88], [1.34, 2.77, 10.67], [3.06, 10.53, 1.03], [2.01, 8.44, 7.62], [0.71, 4.21, 7.46], [9.0, 3.15, 0.18], [10.33, 8.34, 8.81], [1.43, 8.91, 2.84]], "Si": [[8.47, 4.79, 0.14], [9.85, 7.44, 4.83], [4.85, 3.37, 5.28], [2.41, 9.96, 10.44], [2.36, 4.11, 10.67], [5.28, 9.25, 9.82], [7.12, 6.96, 5.28], [6.37, 0.58, 1.16], [1.88, 5.16, 8.1], [8.57, 5.45, 3.3], [1.06, 1.76, 9.35], [10.41, 3.01, 7.17], [8.97, 10.34, 0.8], [2.86, 8.54, 3.54], [6.4, 6.49, 9.56], [10.11, 1.55, 4.5], [1.83, 7.48, 6.29], [5.63, 5.84, 6.74], [0.05, 9.73, 3.1], [1.08, 8.01, 8.93], [7.73, 3.91, 5.74], [3.68, 0.37, 2.35], [8.88, 2.01, 9.71], [3.52, 1.65, 7.42], [3.33, 3.35, 2.6], [5.42, 10.18, 3.84]], "Y": [[4.47, 9.19, 6.77], [5.61, 3.37, 9.8], [0.11, 3.82, 1.77], [8.4, 9.34, 8.72], [8.25, 10.03, 4.99]]}}, "density": {"method": "The volume that VASP's r²SCAN+rVV10 gave after the learned potential's quench.", "known_error": "It was 4% from the measured density (root mean square) in 45 oxide glasses and dense films.", "g_per_cm3": 3.16}, "thermal_conductivity": {"method": "Calculated by the harmonic theory of Allen and Feldman, in r²SCAN+rVV10 without spin, by our plane-wave PAW DFT code. That relaxed the cell's atoms again at its volume, to 0.003 eV/Å, and found its force constants by perturbation theory, at 500 eV and Γ. They were interpolated to 4×4×4 wavevectors, with the long-ranged forces of the Born charges. A mode's diffusivity sums its couplings to the others by the heat flux, and we gave that sum's delta function a Gaussian's standard deviation of 1.4 meV, which is four spacings of the lower half of the modes. The modes have Bose–Einstein statistics, and the structure is frozen at every temperature. Anharmonicity, the long free paths of sound waves, any electrons' heat and a film's interfaces are left out.", "known_error": "It usually reads low, and it failed its check on films. For about 55 bulk oxide glasses at room temperature, it gave a median 0.8 of the measured value, and 0.65 to 1.1 for eight in ten. About a quarter of those were measured as diffusivities, which we multiplied by our own heat capacities. For 19 oxide and nitride films the median was 0.8 too, but that range was 0.5 to 1.6, and it predicted the changes between one laboratory's films no better than assuming none. In–Zn and In–Ga–Zn oxides read 0.45 to 0.75, and no oxide of Hf or Zr could be checked. Other temperatures are nearly unchecked, and the cold values can be much lower still, as Si₃N₄'s was at 100 K.", "at_300_k_w_per_m_k": 0.93, "along_x_y_and_z_at_300_k_w_per_m_k": [0.87, 0.952, 0.967], "by_temperature_w_per_m_k": {"100 K": 0.458, "150 K": 0.64, "200 K": 0.768, "250 K": 0.861, "300 K": 0.93, "400 K": 1.02, "500 K": 1.08, "600 K": 1.12}}, "dielectric_response": {"method": "Perturbation theory in r²SCAN+rVV10 by our DFT code, on a shifted 2×2×2 mesh, with the ions' part from the harmonic modes at Γ. One soft mode can dominate that part in a cell.", "known_error": "These weren't themselves checked against measurements. In 356 oxide cells both constants were a median 2% above those of a method in VASP, whose static constant erred by about 25% against measured oxides. That one was 1.6 to 1.8 times too high for five of nine films with much La or Zr, and only 0.4 to 0.6 of the four highest measured constants, those of Nb₂O₅, SrTa₂O₆, LaLuO₃ and a bismuth borate.", "electronic_dielectric_constant": 3.13, "static_dielectric_constant": 9.41, "mean_born_charges_e": {"Ca": 2.4, "N": -2.24, "O": -1.96, "Si": 3.18, "Y": 3.72}}, "run_times": ["r²SCAN+rVV10 relaxation, perturbation theory with a field and Allen–Feldman sums in our DFT code (98 atoms): 426 s on 16 vCPUs (AMD EPYC)."]}